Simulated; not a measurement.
{"formula": "SrZnF4", "space_group": "I4_1/a", "property": "point defect", "of": {"defect": "Sr vacancy"}, "method": {"name": "HSE06 supercell at one k-point, with the atoms held where r²SCAN left them after a search in PBEsol, and corrected for its size", "program": "VASP 6.6.1, with our DFT code for the band gap and the permittivities, and pydefect 0.10.1 for the correction"}, "notes": ["Charges from +2 to −2 were calculated, in a supercell of 60 atoms whose images lie 10.4 Å apart. There, at one mean-value k-point, away from Γ, VASP relaxed 26 defect structures with PBEsol, and then, with r²SCAN, the best at each charge that the defect held. A relaxation stops, often at its first step in the second functional, once it is predicted to gain under 4 meV more in the first or 8 meV in the second, and that gain is counted. One that runs out of steps may have up to 50 meV left. The size correction (after Kumagai and Oba) uses a static permittivity of 8.0 to 11.6 by axis.", "The remaining notes are on the crystal's structure and ground state.", "The gap of a halide in r²SCAN is typically 25 to 35% too narrow, by our tests."], "caution": "Some of these results are doubtful; see the notes after them.", "values": {"stable_charges": null, "transition_levels": null}, "structure": {"origin_choice": 2, "cell": {"a": 5.445, "c": 11.635}, "sites": [["Sr", "4a", 0, 0.25, 0.125], ["Zn", "4b", 0, 0.25, 0.625], ["F", "16f", 0.1638, -0.0036, 0.7103]], "relaxed_in": "r²SCAN", "starting_structure": "a measured one from the Crystallography Open Database"}, "ground_state": {"method": "r²SCAN", "program": "our DFT code", "energy_above_hull_meV_per_atom": 17, "magnetic_order": "none"}, "notes_on_the_results": {"notes": ["VASP then ran HSE06 on four of the defect's structures and on the perfect cell, with the atoms held. Those are the states that were stable in r²SCAN or might become so, and the hybrid hasn't tested any other charge. The valence-band top is the perfect cell's highest level, moved by r²SCAN's step from its k-point to the true top, and the gap of 7.6 eV is HSE06's by our DFT code.", "Its levels in HSE06 aren't settled, since not every run finished soundly.", "Counting from the valence-band top, the study from r²SCAN's energies, in the same gap, has (0/−1) at 1.13 eV; (−1/−2) at 1.30 eV.", "These further numbers aren't settled. By HSE06's own states, at 0, −1 and −2, (0/−1) lies 1.02 eV above the valence-band top, and (−1/−2) lies 1.13 eV above the valence-band top.", "Another form of this crystal is 2 meV per atom lower, so this one may be unstable to a distortion that this supercell can't hold."], "on_the_method": {"known_error": "This sort of defect wasn't checked systematically, but donors' levels deeper than 0.1 eV were 0.3 eV from measured ones on average, and anion vacancies' 0.5 eV."}}, "run_times": {"this_property": ["Our DFT code, r²SCAN single point (12 atoms, 75 k-points): 8 s on 4 vCPUs (AMD EPYC).", "Our DFT code, HSE06 single point with band energies (12 atoms, 32 k-points, bands at 1 k-point): 25 s on 16 vCPUs (AMD EPYC).", "Our DFT code, r²SCAN single point with band energies (12 atoms, 128 k-points, bands at 4 k-points): 9 s on 4 vCPUs (AMD EPYC).", "Our DFT code, r²SCAN DFPT Γ-point phonons, permittivity and Born charges with their ground state (12 atoms, 75 k-points, further k-points of its own for the field's response): 16 s on 16 vCPUs (AMD EPYC).", "pydefect, finite-size charge corrections, 23 runs: 2 to 4 s each on 4 vCPUs (AMD EPYC), summing to 67 s.", "Its runs, timed or not, include those on the perfect crystal, and the semilocal search for the defect's structures."]}}